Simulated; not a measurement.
{"material": "A free film of antipolar orthorhombic (Pbca) HfO2 with (001) faces, 6 layers of cations thick, at its crystal's own lattice, bare, doped with 1 × (2 N for O and 1 O vacancy) in the cell", "series": ["A free film of HfO2, 6 layers of cations thick, with 4 in each, at its crystal's own lattice, doped with 1 × (2 N for O and 1 O vacancy) in the cell. What changes is the phase and its face.", "A free film of antipolar orthorhombic (Pbca) HfO2 with (001) faces, 6 layers of cations thick, at its crystal's own lattice, bare, doped with 1 × (a dopant's neutral group) in the cell. What changes is the dopant.", "A free film of a compound in the phase antipolar orthorhombic (Pbca) with (001) faces, 6 layers of cations thick, at its crystal's own lattice, bare, doped with 1 × (2 N for O and 1 O vacancy) in the cell. What changes is the compound."], "method": "Plane-wave PAW DFT in VASP 6.6.1, with static nuclei and a 600 eV cutoff, on a neutral periodic film of Hf24O45N2 with 14 Å of vacuum and a dipole correction. It was cut from the crystal's r²SCAN+rVV10 structure (indexed on a cell of 9.976, 5.215 and 5.042 Å at 90.0°, 90.0° and 90.0°), with a face of 5.215 × 9.976 Å at 90.0°. Energies are on a 2×1 k-mesh that is shifted off Γ. Levels are on a 2×2 one with Γ, which can miss a band's edge, and so are HSE06's energies, as differences from r²SCAN+rVV10's. One-shot HSE06 is HSE06's energy and levels on r²SCAN+rVV10's orbitals, without self-consistency. There is no vibrational energy, substrate or electrode. The cell has 24 cation sites, 4 in each layer, so the dopants aren't dilute. At each depth the learned potential PET-MAD, with an electrostatic term of ours, searched their sites and surroundings, from the undoped film's r²SCAN+rVV10 structure. Both faces are grooved, as each outer plane has only half of its cations, in ridges. The layers here are equal groups of cations in order of height, so the top one is the ridge and half of the plane under it, and the second has the rest of that plane and half of the next. The middle has that one's other half, so a dopant there can lie as near a face as one in the second layer. Depths count from halfway up the ridge. The dopants stay in the named layers of cations, or for an anion beside them, and anything that only balances their charge may lie about a layer further. The middle is only 2 layers under a face's, so it isn't the bulk. It is both central layers, which dopants may share, so the sign of the vacuum's step there can depend on which the search took. r²SCAN+rVV10 relaxed the lowest few, with every atom free and steps from PET-MAD, and the other functionals' values are single points on the lowest that keeps the phase, or failing that the lowest. For the solution energy the undoped film takes up 2 NH3 and gives off 3 H2O, with molecules as free ones at 0 K. By our own mark, a doped film keeps its phase if the bonds of the half of its cations that lie furthest from the dopants are, as vectors, within 0.16 Å of the undoped film's on average.", "known_errors": ["r²SCAN+rVV10's segregation energies, against 4 estimated from annealed surfaces (Y in ZrO2 and Al2O3, Ca in MgO and Mg in Al2O3): 143% off on average (our mark is 50%), and 3 are too large in size; 4 of 4 have the right sign. This missed our marks. Their trends across dopants, and the solution energies, are unchecked.", "The crystals' ionisation energies in HSE06, one-shot or self-consistent, against 9 from photoemission on oxides and GaN: 7% off on average (our mark is 10%), and 3 are too large in size; the changes between them are 71% off (mark 50%), and 24 of 27 go the right way. This missed our marks.", "A search with twice the effort, from another seed, found a lower form, by over 0.05 eV a cell, in 3 of 35 of the dopants' depths that keep their phase. The largest gain was 1.05 eV a cell, or 70% of their mean solution energy.", "In PBEsol, Quantum ESPRESSO's energies for each area differ from VASP's by 1.1% on average, in 82 of our bare films.", "On average over the 348 of our bare HfO2 films that had both, one-shot HSE06 differs from self-consistent HSE06 by 0.3% in the energy for each area, +0.05 eV (+0.6%) in the ionisation energy and +0.13 eV (+2.5%) in the gap.", "Another code, our DFT code, with its own PAW files, puts the polar, antipolar and tetragonal crystals' r²SCAN+rVV10 energies over the monoclinic's within 2.1 meV per cation of VASP's, and within 3.5%.", "A dopant's own empty level may be further off. One-shot gaps are wider than self-consistent ones by 10% in TiO2, 32% in CeO2, and within 5% of them in our other compounds that had both.", "A doped film often has several nearly tied forms, and which is lowest can change the vacuum's step by 1 eV, or as much as its whole size."], "doubts": ["Some of these results are doubtful; see the notes after them."], "thickness_at_the_crystal's_density_nm": 1.51, "segregation_energy_eV_per_N": {"about": "The film's energy with the dopants there, over that with them in its middle.", "in the top layer": {"r²SCAN+rVV10": -1.126, "r²SCAN": -1.098, "PBEsol": -1.07, "LDA": -1.115, "one-shot HSE06": -1.085, "methods_agree_on_the_sign": "yes"}, "in the second layer": {"r²SCAN+rVV10": -0.57, "r²SCAN": -0.58, "PBEsol": -0.563, "LDA": -0.551, "one-shot HSE06": -0.601, "methods_agree_on_the_sign": "yes"}}, "about_the_edges": "Against the vacuum beside each face. The film's own edges are its last filled and first empty levels, wherever in the film they lie.", "the_undoped_film's_own_edges_eV": {"r²SCAN+rVV10": {"top": {"ionisation_energy": 7.08, "electron_affinity": 3.06}, "bottom": {"ionisation_energy": 7.08, "electron_affinity": 3.06}, "gap": 4.03}, "one-shot HSE06": {"top": {"ionisation_energy": 7.84, "electron_affinity": 2.62}, "bottom": {"ionisation_energy": 7.84, "electron_affinity": 2.62}, "gap": 5.22}}, "about_the_sites": "Coordinations are Hoppe's effective ones, with their weighted bond lengths, and charges are Bader's. A vacancy's place is the undoped film's O site that is left over when the others are paired with the doped film's anions. Those often move so that two or more sites share the vacancy, and another of them, a few Å away, could then as well have been given.", "with_the_dopants": {"in the top layer": {"search": "PET-MAD relaxed 823 starts, of which 0 left the phase, and r²SCAN+rVV10 relaxed 1.", "r²SCAN+rVV10_change_in_the_bonds_far_from_them_A": 0.0, "that_change_in_each_layer_from_the_top_A": [0.38, 0.11, 0.03, 0.01, 0.0, 0.0], "solution_energy_eV_per_N": {"r²SCAN+rVV10": 2.164, "r²SCAN": 2.122, "PBEsol": 1.854, "LDA": 2.028, "one-shot HSE06": 1.851, "methods_agree_on_the_sign": "yes"}, "change_from_the_undoped_film_in_the_top's_vacuum_over_the_bottom's_eV": {"r²SCAN+rVV10": -1.05, "r²SCAN": -1.06, "PBEsol": -0.97, "LDA": -0.96}, "the_film's_own_edges_eV": {"r²SCAN+rVV10": {"top": {"ionisation_energy": 5.9, "electron_affinity": 2.37}, "bottom": {"ionisation_energy": 6.96, "electron_affinity": 3.43}, "gap": 3.53}, "one-shot HSE06": {"top": {"ionisation_energy": 6.43, "electron_affinity": 2.06}, "bottom": {"ionisation_energy": 7.49, "electron_affinity": 3.13}, "gap": 4.36}}, "r²SCAN+rVV10_sites": [{"what": "N", "depth_under_the_top_layer_A": 0.33, "as": "1 N on 4 cations at 2.10 Å, -1.61 e"}, {"what": "N", "depth_under_the_top_layer_A": -0.18, "distances_to_those_before_A": [2.65], "as": "1 N on 4 cations at 2.13 Å, -1.73 e"}, {"what": "O vacancy", "depth_under_the_top_layer_A": -2.11, "distances_to_those_before_A": [3.32, 2.02]}]}, "in the second layer": {"search": "PET-MAD relaxed 896 starts, of which 1 left the phase, and r²SCAN+rVV10 relaxed 3. Of PET-MAD's starts, 1 came from the forms that like dopants or hosts take. The others ended +0.06 and +0.10 eV from this one.", "r²SCAN+rVV10_change_in_the_bonds_far_from_them_A": 0.03, "that_change_in_each_layer_from_the_top_A": [0.33, 0.41, 0.17, 0.04, 0.02, 0.01], "solution_energy_eV_per_N": {"r²SCAN+rVV10": 2.72, "r²SCAN": 2.64, "PBEsol": 2.361, "LDA": 2.592, "one-shot HSE06": 2.335, "methods_agree_on_the_sign": "yes"}, "change_from_the_undoped_film_in_the_top's_vacuum_over_the_bottom's_eV": {"r²SCAN+rVV10": -0.12, "r²SCAN": -0.12, "PBEsol": -0.09, "LDA": -0.09}, "the_film's_own_edges_eV": {"r²SCAN+rVV10": {"top": {"ionisation_energy": 6.96, "electron_affinity": 3.17}, "bottom": {"ionisation_energy": 7.09, "electron_affinity": 3.29}, "gap": 3.79}, "one-shot HSE06": {"top": {"ionisation_energy": 7.72, "electron_affinity": 2.74}, "bottom": {"ionisation_energy": 7.84, "electron_affinity": 2.86}, "gap": 4.98}}, "r²SCAN+rVV10_sites": [{"what": "N", "depth_under_the_top_layer_A": 2.23, "as": "1 N on 4 cations at 2.15 Å, -1.70 e"}, {"what": "N", "depth_under_the_top_layer_A": 2.37, "distances_to_those_before_A": [4.76], "as": "1 N on 4 cations at 2.12 Å, -1.67 e"}, {"what": "O vacancy", "depth_under_the_top_layer_A": -0.09, "distances_to_those_before_A": [2.33, 5.41]}]}, "in the middle": {"search": "PET-MAD relaxed 954 starts, of which 128 left the phase, and r²SCAN+rVV10 relaxed 5. Of PET-MAD's starts, 1 came from the forms that like dopants or hosts take. The others ended +0.00, +0.01, +0.01 and +0.04 eV from this one.", "r²SCAN+rVV10_change_in_the_bonds_far_from_them_A": 0.15, "that_change_in_each_layer_from_the_top_A": [0.01, 0.03, 0.14, 0.32, 0.35, 0.45], "solution_energy_eV_per_N": {"r²SCAN+rVV10": 3.29, "r²SCAN": 3.22, "PBEsol": 2.924, "LDA": 3.143, "one-shot HSE06": 2.936, "methods_agree_on_the_sign": "yes"}, "change_from_the_undoped_film_in_the_top's_vacuum_over_the_bottom's_eV": {"r²SCAN+rVV10": 2.3, "r²SCAN": 2.31, "PBEsol": 2.13, "LDA": 2.12}, "the_film's_own_edges_eV": {"r²SCAN+rVV10": {"top": {"ionisation_energy": 7.08, "electron_affinity": 4.47}, "bottom": {"ionisation_energy": 4.77, "electron_affinity": 2.16}, "gap": 2.61}, "one-shot HSE06": {"top": {"ionisation_energy": 7.66, "electron_affinity": 4.22}, "bottom": {"ionisation_energy": 5.35, "electron_affinity": 1.91}, "gap": 3.44}}, "r²SCAN+rVV10_sites": [{"what": "O vacancy", "depth_under_the_top_layer_A": 9.2}, {"what": "N", "depth_under_the_top_layer_A": 7.34, "distances_to_those_before_A": [2.12], "as": "1 N on 4 cations at 2.19 Å, -1.73 e"}, {"what": "N", "depth_under_the_top_layer_A": 7.43, "distances_to_those_before_A": [2.89, 2.65], "as": "1 N on 4 cations at 2.10 Å, -1.67 e"}]}}, "r²SCAN+rVV10_structure_with_the_dopants_in_the_top_layer": {"cell_A": [[5.215, 0.0, 0.0], [0.0, 9.976, 0.0], [0.0, 0.0, 30.5]], "fractional_positions": {"O": "0.2253 0.7470 0.7699; 0.7566 0.4846 0.7060; 0.2062 0.0068 0.7039; 0.6898 0.0105 0.7036; 0.2418 0.4827 0.7035; 0.6327 0.2886 0.6430; 0.1290 0.2083 0.6427; 0.7856 0.5222 0.6210; 0.2596 0.4759 0.6202; 0.2749 0.9736 0.6201; 0.7493 0.0238 0.6198; 0.8868 0.7901 0.6022; 0.4023 0.7040 0.5975; 0.3914 0.2077 0.5599; 0.8919 0.2897 0.5598; 0.7564 0.5228 0.5387; 0.2546 0.9761 0.5379; 0.2785 0.4755 0.5377; 0.7787 0.0219 0.5374; 0.1413 0.7099 0.5166; 0.6427 0.7901 0.5158; 0.6410 0.2904 0.4774; 0.1411 0.2094 0.4772; 0.7791 0.5238 0.4561; 0.2789 0.9764 0.4556; 0.2558 0.4768 0.4552; 0.7551 0.0231 0.4548; 0.3906 0.7090 0.4336; 0.8912 0.7909 0.4330; 0.3957 0.2054 0.3944; 0.8953 0.2948 0.3943; 0.7505 0.5256 0.3739; 0.2507 0.9743 0.3737; 0.2775 0.4767 0.3727; 0.7777 0.0231 0.3725; 0.1261 0.7080 0.3489; 0.6257 0.7917 0.3488; 0.2049 0.2443 0.3107; 0.7051 0.2552 0.3107; 0.7223 0.5134 0.2908; 0.2221 0.9861 0.2906; 0.2427 0.4975 0.2878; 0.7427 0.0021 0.2876; 0.3073 0.2044 0.2302; 0.8072 0.2953 0.2301", "Hf": "0.0182 0.6361 0.7277; 0.4298 0.8566 0.7272; 0.5004 0.5936 0.6659; 0.9555 0.8982 0.6652; 0.9817 0.3872 0.6603; 0.4683 0.1097 0.6597; 0.5511 0.3832 0.5800; 0.0494 0.1133 0.5798; 0.0587 0.6211 0.5790; 0.5496 0.8789 0.5777; 0.9824 0.3864 0.4979; 0.4820 0.1136 0.4975; 0.4828 0.6130 0.4961; 0.9824 0.8856 0.4951; 0.5526 0.3783 0.4153; 0.0527 0.1218 0.4151; 0.0507 0.6156 0.4134; 0.5498 0.8836 0.4132; 0.4752 0.6092 0.3318; 0.9753 0.8904 0.3317; 0.9776 0.4100 0.3290; 0.4777 0.0895 0.3288; 0.4909 0.3472 0.2615; 0.9907 0.1526 0.2615", "N": "0.7276 0.7485 0.6996; 0.2256 0.7431 0.6828"}}, "notes_on_the_results": {"doubts": ["With the dopants in the second layer, the O vacancy has ended at or partly at the top face, so the values there include its own segregation.", "With the dopants in the middle, the bonds of a face's layer change by 0.45 Å, though the film passes our mark, so the values that count from it include that rearrangement."]}, "run_times": ["a crystal's r²SCAN+rVV10 relaxation in VASP, with steps from PET-MAD (24 atoms): 482 s on 16 vCPUs (AMD EPYC).", "a search of the faces with the learned potential PET-MAD, 2 runs (72 atoms): 271 to 755 s each on 16 vCPUs (AMD EPYC, Intel Xeon).", "a film's r²SCAN+rVV10 relaxation in VASP, with steps from PET-MAD, 13 runs (71 to 72 atoms): 663 to 1,306 s each on 16 vCPUs (AMD EPYC, Intel Xeon).", "a search of the dopants' sites with the learned potential PET-MAD, 12 runs (71 atoms): 187 to 567 s each on 32 vCPUs (AMD EPYC, Intel Xeon).", "a film's single points in VASP, in r²SCAN+rVV10, r²SCAN, PBEsol and the LDA, with Bader's charges by critic2, 4 runs (71 to 72 atoms): 1,330 to 1,870 s each on 16 vCPUs (AMD EPYC, Intel Xeon).", "a film's one-shot HSE06 single point in VASP, after one in r²SCAN+rVV10, 4 runs (71 to 72 atoms): 1,129 to 1,396 s each on 32 vCPUs (AMD EPYC, Intel Xeon).", "a crystal's single points in VASP, in r²SCAN+rVV10, r²SCAN, PBEsol and the LDA, with Bader's charges by critic2 (24 atoms): 298 s on 8 vCPUs (AMD EPYC).", "a crystal's one-shot HSE06 single point in VASP, after one in r²SCAN+rVV10 (24 atoms): 265 s on 16 vCPUs (Intel Xeon).", "a molecule's r²SCAN+rVV10 relaxation in VASP, and its single points in the other functionals, 2 runs (3 to 4 atoms): 344 to 457 s each on 16 vCPUs (AMD EPYC, Intel Xeon).", "a search of the dopants' sites with the learned potential PET-MAD, 2 runs (71 atoms): 23 to 33 s each on 8 vCPUs (Intel Xeon)."]}